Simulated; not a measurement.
{"material": "amorphous SiO₂/largely crystalline HfO₂ with an oxide layer of 75% Yb and 25% Ti", "family": "dipole layers between amorphous silica and largely crystalline hafnia", "design": {"dopant": "Ti", "codopant": "Yb", "share": 75}, "added_cations_1e14_per_cm2": {"Ti": 1.81, "Yb": 5.44}, "method": "Learned potentials made this structure. NEP89 quenched the two films, and PET-MAD relaxed them, and then, with every mass set to 25 u, melted the middle of the stack at 5000 K, held it at 3200 K for 4.5 ps, cooled it to 1400 K in 9 ps and then to 100 K, and relaxed it. r²SCAN in VASP at 420 eV (PAW, Γ point, dipole correction) then relaxed it for up to 12 steps, towards 0.12 eV/Å. Atoms tagged 0 stayed where the potentials put them, and those tagged 2 moved as one body. A threshold shift is the vacuum step of a blank, which is the same stack with a layer of HfO₂, less this stack's. The learned potential is poor for open 4f shells, so it melted Lu in place of Yb, and only the DFT relaxation tells the two apart. There Yb is trivalent, with its 4f electrons held in the core, so their levels are left out of the gap. Our DFT code has no PAW file of Eu, Gd or Yb with 4f in the core, so VASP calculated these cells. The undoped ones are our DFT code's.", "check_against_measurements": "This method missed its check: for six elements, differences between mean shifts were 0.32 V off, where 0.25 was allowed and predicting no change gives 0.44. That supports a large change's direction, and not its size. The other quantities are unchecked. Measured with Ti alone, in other stacks: about +0.25 V for 1 nm of its oxide (Maeng et al., Applied Physics Letters 96, 082905, 2010). No measured shift was compared for Yb.", "limits": "There is no silicon channel, gate metal or fixed charge, and the layer was put at the interface by hand. The potentials have no explicit long-range electrostatics. PET-MAD's energies favour large dipoles more than r²SCAN's do, so it probably exaggerates differences between layers. The slab's free faces can set its gap. The melt's height is fixed by an assumed volume for each oxide, which the added thickness mostly repeats.", "note": "This is one small glass. Its step scatters from glass to glass by 0.6 to 1.2 V, depending on the layer, so only the mean of many is a prediction. A state's shares are of its weight inside VASP's PAW spheres, and another division would give other shares.", "zero_of_the_shifts": "The blank only adds HfO₂ to HfO₂, which should shift nothing, yet its vacuum step lies 0.26 ± 0.05 V from that of the stack with no layer, for an unknown cause. So the zero of these shifts is unsure by about that much, and those from the blank were mostly more negative than the measured ones. This layer's mean shift is negative from the blank and positive from the stack with no layer, so the calculation doesn't show which way it moves a threshold.", "threshold_shift_of_all_cells_V": {"mean": -0.137, "standard_error": 0.068, "cells": 126, "mean_from_the_stack_with_no_layer": 0.123}, "r2SCAN": {"vacuum_step_hafnia_less_silica_eV": -1.798, "slab_gap_eV": 3.867, "highest_filled_state_shares": {"Si": 0.0, "O": 0.94, "Hf": 0.0, "Yb": 0.06, "Ti": 0.0}, "lowest_empty_state_shares": {"Si": 0.01, "O": 0.08, "Hf": 0.0, "Yb": 0.05, "Ti": 0.85}, "threshold_shift_V": 0.531, "largest_force_left_eV_per_angstrom": 0.246, "dopants": {"Ti": {"effective_coordination_number": 4.42, "oxygen_bond_angstrom": 1.889, "share_of_its_oxygens_on_Si": 0.56, "share_of_its_oxygens_on_Hf": 0.22}, "Yb": {"effective_coordination_number": 5.4, "oxygen_bond_angstrom": 2.21, "share_of_its_oxygens_on_Si": 0.46, "share_of_its_oxygens_on_Hf": 0.58}}, "Si_O_Si_bridges": 37, "oxygens_on_one_Si": 22, "O_O_bonds": 0}, "structure_from_the_learned_potentials": {"cell_angstrom": [10.5, 10.5, 29.0], "elements": "Si O Si O O O O O O Si O O Si O O O Si O O O Si O O O Si O O O O O Si O Si Si Si Si Si Si O O O O O Si Si O O O Si O O Si O Si Si O O Si O Si O O O O Si O O O O O Si O O O O Hf O O O O Hf O O Hf O Hf Hf O O O O O Hf O Hf O Hf O Hf Hf Hf O Hf O Hf O Hf O Hf O O Hf O O Hf O Hf O O O O O O Hf Hf Hf Hf O O O O Hf O O O O O O O O O Hf O O Yb O O O Yb O Yb O Yb O Yb Yb Ti O O O O O O O Ti", "tags": "110101100111101110000000111110101111000111001001001010011001101110010001122221121222121211112112111212122211222112112211121112211222222211112212111111111111111111111", "positions_angstrom": [[8.097, 3.029, 19.062], [3.655, 5.208, 15.996], [9.562, 9.841, 6.422], [2.53, 8.403, 10.272], [8.583, 8.67, 5.814], [7.665, 5.89, 17.243], [2.902, 1.651, 11.538], [3.155, 3.699, 7.977], [9.185, 4.072, 5.717], [3.778, 5.43, 11.373], [4.887, 8.149, 9.048], [0.588, 2.906, 12.085], [6.447, 7.794, 9.415], [2.905, 9.26, 7.71], [5.914, 6.989, 15.006], [6.045, 3.559, 9.827], [3.56, 9.077, 9.17], [1.441, 1.63, 7.412], [7.373, 2.01, 5.896], [2.531, 6.176, 7.427], [7.741, 3.559, 6.348], [5.068, 5.57, 7.706], [2.299, 7.861, 5.486], [6.284, 1.317, 8.168], [4.01, 3.739, 15.331], [1.394, 2.926, 9.719], [6.601, 6.238, 9.865], [10.167, 6.545, 12.551], [8.614, 0.48, 15.209], [8.574, 0.166, 7.439], [7.36, 9.978, 15.366], [7.752, 3.458, 8.004], [7.158, 7.455, 14.106], [7.004, 2.482, 9.095], [6.484, 4.872, 10.702], [9.781, 0.224, 14.086], [7.122, 0.737, 6.912], [2.515, 6.272, 5.809], [0.587, 4.054, 7.432], [3.697, 9.627, 12.229], [7.942, 4.536, 11.403], [3.573, 5.647, 9.791], [2.121, 0.061, 5.508], [1.067, 1.28, 5.844], [2.868, 8.275, 11.876], [4.037, 5.784, 5.332], [10.129, 0.573, 5.509], [3.953, 0.032, 9.78], [3.575, 5.255, 8.261], [0.416, 9.106, 6.934], [7.906, 1.769, 10.274], [7.108, 8.424, 6.513], [9.244, 8.332, 18.676], [5.492, 5.781, 6.146], [1.964, 9.177, 6.383], [6.989, 8.798, 10.517], [7.157, 9.109, 13.95], [1.657, 3.068, 8.149], [7.347, 8.009, 8.072], [1.968, 2.922, 11.235], [3.637, 6.858, 12.091], [6.373, 9.893, 6.353], [5.259, 4.928, 11.765], [2.666, 4.307, 11.697], [4.03, 0.484, 11.356], [0.985, 2.749, 5.134], [1.237, 5.369, 5.261], [0.488, 1.199, 14.378], [6.233, 7.219, 5.88], [6.572, 4.59, 5.82], [0.334, 4.105, 5.832], [1.717, 8.167, 12.994], [9.08, 3.998, 13.802], [2.326, 8.198, 22.045], [0.563, 3.265, 23.86], [4.075, 7.084, 22.332], [5.821, 5.678, 21.846], [2.059, 4.16, 18.397], [4.004, 1.617, 20.229], [7.579, 0.458, 23.797], [5.718, 0.236, 19.741], [4.071, 3.269, 23.858], [0.57, 0.456, 23.803], [4.069, 1.834, 22.334], [7.789, 1.717, 20.005], [0.575, 7.082, 22.338], [5.818, 5.685, 16.482], [7.567, 3.268, 23.856], [9.638, 3.638, 19.078], [5.472, 6.886, 18.087], [7.469, 9.686, 19.782], [10.403, 5.973, 17.563], [9.317, 4.417, 23.433], [7.604, 8.857, 16.472], [5.743, 5.454, 19.709], [2.313, 0.421, 21.848], [9.43, 10.397, 19.736], [0.447, 3.548, 16.395], [6.128, 2.22, 16.529], [2.317, 4.416, 23.433], [2.25, 0.206, 19.756], [5.819, 2.949, 22.038], [1.627, 5.596, 16.533], [4.068, 5.708, 23.8], [0.565, 1.831, 22.331], [4.081, 8.517, 23.86], [7.285, 8.191, 18.318], [0.654, 6.603, 20.142], [5.82, 4.418, 23.427], [7.575, 8.517, 23.858], [5.826, 8.201, 22.037], [3.976, 8.287, 18.639], [7.387, 4.29, 19.79], [9.318, 5.677, 21.852], [2.403, 5.605, 19.787], [5.705, 3.891, 15.232], [9.328, 9.67, 23.429], [9.328, 8.199, 22.045], [4.042, 4.327, 20.104], [5.384, 4.27, 17.975], [9.821, 0.831, 18.032], [0.58, 8.514, 23.866], [5.556, 1.632, 18.313], [3.858, 2.908, 18.626], [0.501, 2.418, 18.124], [7.57, 1.833, 22.327], [5.828, 9.666, 23.428], [7.34, 6.875, 20.055], [5.583, 9.401, 18.174], [5.822, 0.425, 21.846], [7.566, 5.71, 23.805], [7.575, 7.084, 22.332], [4.072, 0.458, 23.802], [2.316, 2.945, 22.048], [9.324, 0.424, 21.842], [2.311, 5.673, 21.85], [2.478, 9.43, 18.077], [5.486, 0.954, 11.792], [4.047, 6.876, 20.203], [4.032, 9.591, 20.161], [0.569, 5.706, 23.81], [2.326, 9.667, 23.434], [6.142, 0.51, 15.614], [9.317, 2.952, 22.04], [0.728, 8.145, 18.012], [1.212, 7.588, 15.889], [0.678, 9.447, 19.909], [8.54, 6.647, 14.666], [9.202, 4.984, 15.982], [0.652, 5.479, 14.78], [9.027, 2.698, 11.941], [8.983, 0.677, 12.679], [7.252, 10.468, 11.568], [0.599, 1.562, 20.194], [9.231, 5.829, 19.502], [0.916, 3.225, 14.236], [0.471, 7.538, 14.1], [2.315, 1.575, 18.231], [7.818, 2.9, 17.432], [2.538, 6.785, 18.104], [4.051, 2.578, 16.487], [3.008, 3.364, 14.2], [7.22, 6.808, 12.635], [10.043, 9.116, 14.126], [8.708, 5.687, 12.859]]}, "structure_after_r2SCAN": {"cell_angstrom": [10.5, 10.5, 29.0], "elements": "Si O Si O O O O O O Si O O Si O O O Si O O O Si O O O Si O O O O O Si O Si Si Si Si Si Si O O O O O Si Si O O O Si O O Si O Si Si O O Si O Si O O O O Si O O O O O Si O O O O Hf O O O O Hf O O Hf O Hf Hf O O O O O Hf O Hf O Hf O Hf Hf Hf O Hf O Hf O Hf O Hf O O Hf O O Hf O Hf O O O O O O Hf Hf Hf Hf O O O O Hf O O O O O O O O O Hf O O Yb O O O Yb O Yb O Yb O Yb Yb Ti O O O O O O O Ti", "tags": "110101100111101110000000111110101111000111001001001010011001101110010001122221121222121211112112111212122211222112112211121112211222222211112212111111111111111111111", "positions_angstrom": [[7.444, 3.464, 19.178], [3.088, 5.595, 16.162], [9.562, 9.841, 6.422], [2.424, 8.411, 10.274], [8.583, 8.67, 5.814], [7.074, 6.21, 17.422], [2.604, 1.665, 11.682], [3.155, 3.699, 7.977], [9.185, 4.072, 5.717], [3.613, 5.46, 11.375], [4.854, 8.303, 9.095], [0.335, 3.074, 12.112], [6.411, 7.918, 9.417], [2.905, 9.26, 7.71], [5.321, 7.283, 15.071], [5.937, 3.671, 9.722], [3.465, 9.132, 9.208], [1.441, 1.63, 7.412], [7.373, 2.01, 5.896], [2.531, 6.176, 7.427], [7.741, 3.559, 6.348], [5.068, 5.57, 7.706], [2.299, 7.861, 5.486], [6.284, 1.317, 8.168], [3.456, 4.148, 15.458], [1.342, 2.928, 9.721], [6.445, 6.367, 9.897], [9.659, 6.874, 12.681], [8.271, 0.554, 15.374], [8.574, 0.166, 7.439], [6.876, 10.253, 15.451], [7.752, 3.458, 8.004], [6.592, 7.681, 14.174], [6.918, 2.544, 9.079], [6.292, 4.97, 10.654], [9.406, 0.474, 14.204], [7.122, 0.737, 6.912], [2.515, 6.272, 5.809], [0.587, 4.054, 7.432], [3.48, 9.657, 12.279], [7.716, 4.723, 11.436], [3.514, 5.683, 9.783], [2.121, 0.061, 5.508], [1.067, 1.28, 5.844], [2.678, 8.294, 11.895], [4.037, 5.784, 5.332], [10.129, 0.573, 5.509], [3.71, 0.114, 9.841], [3.575, 5.255, 8.261], [0.416, 9.106, 6.934], [7.732, 1.885, 10.346], [7.108, 8.424, 6.513], [8.598, 8.708, 18.797], [5.492, 5.781, 6.146], [1.964, 9.177, 6.383], [6.99, 8.936, 10.494], [6.701, 9.345, 14.045], [1.657, 3.068, 8.149], [7.347, 8.009, 8.072], [1.742, 2.975, 11.295], [3.435, 6.872, 12.124], [6.373, 9.893, 6.353], [5.094, 4.934, 11.748], [2.502, 4.345, 11.678], [3.762, 0.543, 11.424], [0.985, 2.749, 5.134], [1.237, 5.369, 5.261], [0.043, 1.524, 14.524], [6.233, 7.219, 5.88], [6.572, 4.59, 5.82], [0.334, 4.105, 5.832], [1.468, 8.186, 12.964], [8.707, 4.251, 13.837], [1.664, 8.617, 22.149], [-0.099, 3.684, 23.964], [3.413, 7.504, 22.436], [5.159, 6.097, 21.95], [1.417, 4.559, 18.53], [3.356, 2.032, 20.346], [6.917, 0.877, 23.901], [5.044, 0.644, 19.859], [3.409, 3.688, 23.963], [-0.092, 0.875, 23.907], [3.407, 2.253, 22.438], [7.151, 2.157, 20.129], [-0.087, 7.501, 22.443], [5.251, 6.083, 16.631], [6.905, 3.686, 23.96], [8.986, 4.072, 19.139], [4.844, 7.295, 18.198], [6.83, 10.144, 19.876], [9.813, 6.383, 17.632], [8.656, 4.836, 23.537], [6.914, 9.155, 16.607], [5.094, 5.858, 19.827], [1.652, 0.84, 21.952], [8.798, 10.822, 19.859], [-0.144, 3.899, 16.503], [5.513, 2.58, 16.649], [1.655, 4.836, 23.538], [1.6, 0.606, 19.869], [5.157, 3.368, 22.142], [1.069, 5.992, 16.657], [3.406, 6.127, 23.904], [-0.097, 2.25, 22.435], [3.419, 8.936, 23.964], [6.633, 8.626, 18.484], [0.006, 7.005, 20.245], [5.158, 4.837, 23.532], [6.913, 8.936, 23.962], [5.164, 8.62, 22.141], [3.325, 8.692, 18.763], [6.738, 4.718, 19.922], [8.656, 6.096, 21.957], [1.754, 6.012, 19.904], [5.149, 4.273, 15.396], [8.666, 10.089, 23.533], [8.667, 8.618, 22.149], [3.393, 4.743, 20.214], [4.754, 4.674, 18.118], [9.2, 1.246, 18.162], [-0.082, 8.933, 23.97], [4.904, 2.018, 18.426], [3.225, 3.32, 18.743], [-0.122, 2.829, 18.252], [6.908, 2.252, 22.431], [5.166, 10.086, 23.533], [6.677, 7.298, 20.172], [4.924, 9.809, 18.32], [5.16, 0.844, 21.95], [6.904, 6.129, 23.91], [6.913, 7.503, 22.437], [3.41, 0.877, 23.906], [1.654, 3.364, 22.152], [8.662, 0.843, 21.946], [1.649, 6.092, 21.954], [1.827, 9.828, 18.215], [5.226, 1.041, 11.814], [3.39, 7.291, 20.323], [3.366, 9.999, 20.282], [-0.093, 6.125, 23.914], [1.664, 10.086, 23.538], [5.772, 0.927, 15.664], [8.655, 3.371, 22.144], [0.086, 8.544, 18.086], [0.752, 7.931, 15.979], [0.024, 9.863, 20.02], [7.915, 6.823, 14.785], [8.624, 5.314, 16.152], [0.149, 5.824, 14.885], [8.767, 2.906, 11.978], [8.596, 0.946, 12.827], [7.017, 10.582, 11.63], [-0.06, 1.98, 20.312], [8.583, 6.263, 19.571], [0.396, 3.568, 14.333], [0.157, 7.781, 14.116], [1.684, 1.984, 18.365], [7.158, 3.29, 17.552], [1.904, 7.184, 18.239], [3.446, 2.969, 16.603], [2.476, 3.806, 14.297], [6.704, 7.031, 12.705], [9.785, 9.394, 14.09], [8.229, 5.931, 12.952]]}, "run_times": ["melt and quench of 2 cells with the learned potential PET-MAD, 64 runs (165 atoms): 2,220 to 6,643 s each on 4 vCPUs (AMD EPYC, Intel Xeon).", "r²SCAN relaxation in VASP, 127 runs (165 atoms): 1,233 to 15,288 s each on 16 vCPUs (AMD EPYC, Intel Xeon).", "HSE06 single point in VASP, 4 runs (165 atoms): 1,239 to 1,842 s each on 16 vCPUs (AMD EPYC, Intel Xeon)."]}